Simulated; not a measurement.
{"formula": "Sr2MoO4", "space_group": "Immm", "property": "electric field gradients and quadrupole couplings", "method": {"name": "r²SCAN+U (U = 2.7 eV on Mo)", "program": "dft", "known_error": "In our tests on 74 crystals, none a known magnet or with a U, 83 quadrupole couplings lay typically 10% from the measured ones, but small ones can be far off, and in four salts with nearly degenerate d orbitals Fe's Mössbauer splittings were mostly 1.6 to 3 times too large."}, "notes": ["The gradients are those of the magnetic state, whose order, uneven filling of the orbitals or slight distortion can give a site a gradient or an asymmetry that the structure's symmetry forbids. An NQR line leaves out the hyperfine field of that order, which would split it.", "The remaining notes are on the crystal's structure and ground state.", "r²SCAN+U can choose the wrong magnetic order, or give one to a crystal that really has none.", "With a U, an order of the d orbitals can distort a crystal far more than it really does."], "caution": "Some of these results are doubtful; see the notes after them.", "values": {"sites": null}, "structure": {"cell": {"a": 3.887, "b": 4.014, "c": 12.824}, "sites": [["Sr", "4i", 0, 0, 0.3517], ["Mo", "2a", 0, 0, 0], ["O", "2b", 0, 0.5, 0.5], ["O", "2d", 0.5, 0, 0.5], ["O", "4i", 0, 0, 0.1632]], "relaxed_in": "r²SCAN+U (U = 2.7 eV on Mo)", "starting_structure": "a calculated one from the Materials Project"}, "ground_state": {"method": "r²SCAN+U", "program": "dft", "energy_above_hull_meV_per_atom": 6, "magnetic_order": "antiferromagnetic", "kind_of_order_is_decided_in_this_method": false}, "notes_on_the_results": {"notes": ["The gradients are for atoms at rest. Vzz is the tensor's principal value of largest size, in 10²¹ V/m², and η its asymmetry. C_Q is the size of eQVzz/h, for ¹⁷O, which has spin 5/2 and Q = −25.6 mb (Stone, IAEA, INDC(NDS)-0833, 2021). A site's number counts its element's sites in the structure's order. None is given as a value, since a gradient at O didn't settle.", "The gradient at O1 didn't settle, since its Vzz of about +0.57 changes by 0.28 on a coarser mesh of k-points.", "At O2, Vzz = +4.04 along b (towards a neighbouring Mo) and η = 0.78, so ¹⁷O has C_Q = 2.50 MHz and its highest NQR line at 0.685 MHz.", "At O3, Vzz = +1.73 along c (towards a neighbouring Mo) and η = 0.73, so ¹⁷O has C_Q = 1.07 MHz and its highest NQR line at 0.296 MHz.", "By Löwdin's projections, O2's p orbital along the axis of Vzz holds 1.59 electrons, and the two across it 1.70 each on average; O3's p orbital along the axis of Vzz holds 1.63 electrons, and the two across it 1.69 each on average. These counts move charge from anions to cations, so they compare only between sites with like neighbours, and to about 0.03 electron. So small an imbalance says little about the gradient.", "Vzz at other sites: Sr −4.77, Mo −2.54 (with η = 0.82). Vzz at Mo is unsure, since it changes much with the k-points.", "At another element's site that isn't called unsure, a coarser mesh of k-points may change the gradient by up to a quarter, or by 0.04 × 10²¹ V/m² where it is small.", "The remaining notes are on the crystal's structure and ground state.", "The crystal's relaxation began in space group I4/mmm with 7 atoms in the primitive cell, and didn't keep that symmetry.", "The magnetic order is undecided, since the states that were compared may fill their orbitals differently.", "Against the structure on which the magnetic orders were first compared, the lowest one's relaxation strains the crystal by up to 1.8%.", "The electrons with a U may settle in several states, and this is the lowest that a search found in this cell.", "The crystal comes out as a metal with its U, which suits insulators: a U favours moments, and an order of charges or orbitals that would open a gap can be missed."]}, "run_times": {"this_property": ["r²SCAN+U single point with electric field gradients, 2 runs (14 atoms, spin-polarised): 21 s (480 k-points) and 51 s (972 k-points) on 16 vCPUs (AMD EPYC).", "r²SCAN+U single point (14 atoms, 480 k-points, spin-polarised): 48 s on 16 vCPUs (AMD EPYC).", "Together these used 32 vCPU-minutes."]}}